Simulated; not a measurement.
{"formula": "PrCo2Ga", "space_group": "P2/m", "property": "plasma frequency and Fermi velocity", "method": {"name": "r²SCAN", "program": "Our DFT code and BoltzTraP2 26.3.1", "known_error": "In our tests on 28 metals, its plasma frequencies missed the measured ones by 13% in the median and were mostly too high, most of all in the magnets Fe and FeSn, at 1.7 and 2.6 times the measured."}, "notes": ["BoltzTraP2 interpolated the bands from 399 irreducible k-points. The sums over the Fermi surface are at 300 K, without spin–orbit coupling. The plasma frequency is Drude's, unscreened. All electrons are taken to have one mean free path λ, which isn't calculated. Correlations that make electrons heavier are left out.", "These are the figures of the magnetic order that is given, and can change much with that order.", "The remaining notes are on the crystal's structure and ground state.", "Pr is calculated as trivalent, with its 4f electrons held in the core, so their moment and levels are left out. Its PAW file is pslibrary's, regenerated with an added f projector that was set by agreement with VASP.", "r²SCAN puts the magnetic metals Cr, Fe and Co too low in energy beside many of their compounds, so one that has been made can seem unstable, most of all where that element is among its competing phases.", "r²SCAN can give a metal moments that are too large, or that the real one lacks, and can choose the wrong order."], "caution": "The crystal's structure or ground state is in some doubt; see the notes after the results.", "structure": {"cell": {"a": 5.472, "b": 3.69, "c": 7.045, "beta": 91.47}, "sites": [["Pr", "2m", 0.2449, 0, 0.6758], ["Co", "1b", 0, 0.5, 0], ["Co", "1e", 0.5, 0.5, 0], ["Co", "2n", 0.3123, 0.5, 0.3401], ["Ga", "2m", 0.2533, 0, 0.1225]], "relaxed_in": "r²SCAN", "starting_structure": "a calculated one from the Materials Project"}, "values": {"plasma_frequency_eV": 3.05, "rms_fermi_velocity_1e5_m_per_s": 3.85, "resistivity_times_mean_free_path_1e-16_ohm_m2": 22.0, "lowest_plasma_frequency_eV": 2.64, "highest_plasma_frequency_eV": 3.56, "resistivity_times_mean_free_path_along_best_axis_1e-16_ohm_m2": 16.4, "resistivity_times_mean_free_path_along_worst_axis_1e-16_ohm_m2": 29.0, "spin_polarisation_of_current_percent": 36}, "ground_state": {"method": "r²SCAN", "program": "our DFT code", "energy_above_hull_meV_per_atom": 236, "magnetic_order_without_4f_moments": "ferrimagnetic"}, "notes_on_the_results": {"notes": ["The plasma frequency is 3.56 eV along b, 2.87 at 14° from a and 2.64 at 14° from the normal to the ab plane, with a root mean square of 3.05.", "The resistivity times λ is 16.4 × 10⁻¹⁶ Ω m² along b, 24.4 at 3° from a and 29.0 at 3° from the normal to the ab plane, with a harmonic mean of 22.0.", "The mean plasma frequency is 2.51 eV for the majority spin and 1.73 eV for the minority spin, which add in squares. In these sums the two spins have 0.22 and 0.21 states per eV and atom, with root-mean-square velocities of 4.43 and 3.13 × 10⁵ m/s. With one relaxation time, the current's spin polarisation is 36%, in favour of the majority spin.", "The remaining notes are on the crystal's structure and ground state.", "The crystal's relaxation began in space group Pmma with 8 atoms in the primitive cell, and didn't keep that symmetry.", "Against the structure on which the magnetic orders were first compared, the lowest one's relaxation strains the crystal by up to 3.8% and shifts atoms by up to 0.33 Å."]}, "run_times": {"this_property": ["Our DFT code, r²SCAN single point with band energies, 3 runs (8 atoms, 630 k-points, spin-polarised): from 29 s (bands at 320 k-points) to 32 s (bands at 399 k-points) on 16 vCPUs (AMD EPYC), summing to 93 s.", "BoltzTraP2, band interpolation and Boltzmann transport, 2 runs (8 atoms, 10 bands): 4 s (155 irreducible k-points) and 5 s (399 irreducible k-points) on 4 vCPUs (AMD EPYC).", "Together these used 25 vCPU-minutes."]}}